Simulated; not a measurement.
{"formula": "Pd12Pt5Au", "space_group": "C2/m", "property": "electric field gradients and quadrupole couplings", "method": {"name": "r²SCAN", "program": "our DFT code", "known_error": "These runs use our DFT code's usual PAW data, as the ground state did."}, "notes": ["The gradients are for atoms at rest. Vzz is the tensor's principal value of largest size. A coupling is the size of eQVzz/h, for the isotope's tabulated quadrupole moment Q (Stone, IAEA, INDC(NDS)-0833, 2021). A site's number counts its element's sites in the structure's order.", "Spin–orbit coupling is left out, which can move the gradients at and beside Pt and Au. In our tests it moved some heavy elements' by next to nothing, and Bi's in Bi₂Se₃ by over half.", "The gradients are those of the magnetic state, whose order, uneven filling of the orbitals or slight distortion can give a site a gradient or an asymmetry that the structure's symmetry forbids. Where it makes a site's atoms differ, the largest is given. An NQR line leaves out the hyperfine field of that order, which would split it.", "The remaining notes are on the crystal's structure and ground state.", "The magnetic orders were compared without spin–orbit coupling, which is strong on Pt, and can change which is lowest."], "caution": "Some of these results are doubtful; see the notes after them.", "values": {"sites": {"Pd1": {"Vzz_1e21_V_per_m2": -1.62, "asymmetry": 0.04, "isotope": "105Pd", "quadrupole_coupling_size_MHz": 25.8, "highest_NQR_line_MHz": 7.75}, "Pd2": {"Vzz_1e21_V_per_m2": -1.11, "asymmetry": 0.81, "isotope": "105Pd", "quadrupole_coupling_size_MHz": 17.7, "highest_NQR_line_MHz": 4.83}, "Pd3": {"Vzz_1e21_V_per_m2": -0.52, "asymmetry": 0.8, "isotope": "105Pd", "quadrupole_coupling_size_MHz": 8.25, "highest_NQR_line_MHz": 2.25}, "Pd4": {"Vzz_1e21_V_per_m2": -1.77, "asymmetry": 0.55, "isotope": "105Pd", "quadrupole_coupling_size_MHz": 28.3, "highest_NQR_line_MHz": 8.06}, "Pt1": {"Vzz_1e21_V_per_m2": 2.42, "asymmetry": 0.36}, "Pt2": {"Vzz_1e21_V_per_m2": null}, "Pt3": {"Vzz_1e21_V_per_m2": 0.86, "asymmetry": 0.08}, "Au": {"Vzz_1e21_V_per_m2": 0.76, "asymmetry": 0.25, "Vzz_axis": "along c", "isotope": "197Au", "quadrupole_coupling_size_MHz": 10.0, "highest_NQR_line_MHz": 5.07}}}, "structure": {"cell": {"a": 14.413, "b": 8.322, "c": 4.821, "beta": 109.16}, "sites": [["Pd", "4g", 0, 0.3322, 0], ["Pd", "4h", 0, 0.1642, 0.5], ["Pd", "8j", 0.1663, 0.1665, 0.3338], ["Pd", "8j", 0.1676, 0.3333, 0.8325], ["Pt", "2a", 0, 0, 0], ["Pt", "4i", 0.1658, 0, 0.8351], ["Pt", "4i", 0.3313, 0, 0.6713], ["Au", "2d", 0, 0.5, 0.5]], "relaxed_in": "r²SCAN", "starting_structure": "a calculated one from the Alexandria database"}, "ground_state": {"method": "r²SCAN", "program": "our DFT code", "energy_above_hull_meV_per_atom": 16, "magnetic_order": "ferromagnetic"}, "notes_on_the_results": {"notes": ["In 10²¹ V/m², Vzz comes out as −0.66 (asymmetry 0.70) at Pt2. That isn't given as a value, since it changes much with the k-points.", "At Au, a coarser mesh of k-points changes the gradient by 6%.", "By Löwdin's projections in our DFT code, Au's d orbitals hold 9.69 electrons, and dxy + dx²−y² − (dxz + dyz)/2 − dz² is 0.00, with z along the axis of Vzz. These counts move charge from anions to cations, so they compare only between sites with like neighbours, and to about 0.03 electron. A positive imbalance makes Vzz more positive, but uneven p orbitals, which aren't counted, often outweigh it.", "The gradient at Pd1, Pd2, Pd3, Pd4, Pt1 and Pt3 is what is left of large parts that cancel. In our repeats of gradients over 0.3 × 10²¹ V/m² that passed our other checks, our DFT code's and VASP's sizes differed by over a quarter at 3 of 36 sites of Pd.", "The gradient at Au is less sure than the known error says. Those of linear gold(I) were 11 to 38% too small, and those of square-planar gold(III) up to 1.9 mm/s off, most of all where the measured one is near zero.", "At Pd1, Pd2, Pd3, Pd4, Pt1 and Pt3, a coarser mesh of k-points may change the gradient by up to a quarter, or by 0.04 × 10²¹ V/m² where it is small.", "We haven't compared a gradient at Pt1 and Pt3 with measurement, so the known error doesn't cover it.", "Where the asymmetry is near 1, Vzz's sign and axis say little.", "The remaining notes are on the crystal's structure and ground state.", "DFT often gives a metal weak moments that the real one lacks, so this one's may not be real.", "Spin–orbit coupling takes the ground state's density of states at the Fermi level from 1.32 to 1.63 per eV per atom. So large a change may come from a sharp peak, and is then unreliable.", "Spin–orbit coupling takes the ground state's largest spin moment from 0.46 to 0.13 μB."]}, "run_times": {"this_property": ["Our DFT code, r²SCAN single point with electric field gradients (18 atoms, 704 k-points, spin-polarised): 5.7 min on 16 vCPUs (Intel Xeon).", "Our DFT code, r²SCAN single point with electric field gradients on a coarser k-mesh as a check (18 atoms, 324 k-points, spin-polarised): 4.1 min on 16 vCPUs (Intel Xeon).", "Our DFT code, r²SCAN single point (18 atoms, 768 k-points, spin-polarised): 7.7 min on 16 vCPUs (Intel Xeon).", "Together these used 4.7 vCPU-hours."]}}